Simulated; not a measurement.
{"material": "amorphous Hf₅₈Al₄₂ oxide", "family": "amorphous high-κ oxides", "design": {"base": "Hf", "second": "Al", "second_percent": 42, "third": null, "third_percent": 0, "fourth": null, "fourth_percent": 0, "nitrogen": 0}, "nominal_atomic_percent": {"Al": 15.05, "Hf": 20.79, "O": 64.16}, "method": "One cell of this glass, which learned potentials quenched from the melt and DFT then relaxed. One cell's values scatter about the glass's. Springs kept the hot anions from pairing. So fast a quench leaves more disorder than a real glass has, and the composition may really crystallise or unmix. VASP then calculated the cells in r²SCAN+rVV10 at one k-point, without spin. A cell counts as relaxed if no force is over 0.15 eV/Å. A learned potential proposes how the ions follow a strain or a field, and directions in which it slides are pinned. That can leave one cell's modulus a fifth too high. The moduli are Voigt's averages, an upper bound. Neighbours are counted within 1.32 times the cation's usual distance to its three nearest anions, and their means are over the cations. The mean bond length averages each kind of bond's median. The formation energy is from the elements' crystals and molecules, whose runs had their own cutoff and k-meshes, with no correction. The electrons' responses are plain r²SCAN's. The spectrum is of independent electrons on a finer mesh, with the empty bands raised by HSE06's shift. Tauc's line is fitted where α is 30,000 to 200,000 per cm, and no gap is given where it ends well below the cells' lowest transitions. The index is at 633 nm, from ε∞ in a finite field, with that spectrum's dispersion.", "check_against_measurements": {"summary": "Against measurements on dense films and bulk glasses of oxides and oxynitrides, this method's mean error, and its root-mean-square error in a change, were: density 1% low and 5% (45 cases); Young's modulus 18% low and 21% (29 cases); index 1% high and 3% (34 cases); dielectric constant κ 3% low and 37% (76 cases); Tauc gap 13% low and 23% (31 cases, and 1 with no value). Over amorphous materials of all sorts, they were 1% high and 2% for 50 bond lengths, and 1% high and 13% for 53 coordination numbers. No formation energy or thermal conductivity was compared.", "properties": {"density": {"bar": "met", "least_change_taken_as_resolved": "12%"}, "Young's modulus": {"bar": "missed, with an error in a change of 21% (23% among films), against a bar of 11% and 64% for predicting no change", "least_change_taken_as_resolved": "26%"}, "refractive index": {"bar": "missed, with an error in a change of 4.1% among films, against a bar of 3.5% and 19% for predicting no change", "least_change_taken_as_resolved": "7%"}, "dielectric constant κ": {"bar": "missed, with an error in a change of 37% (45% among films), against a bar of 15% and 90% for predicting no change", "least_change_taken_as_resolved": "57%"}, "Tauc gap": {"bar": "missed, with an error in a change of 23%, against a bar of 9% and 39% for predicting no change", "least_change_taken_as_resolved": "26%"}, "mean bond length": {"bar": "missed, with an error in a change of 2.7% among films, against a bar of 2% and 22% for predicting no change", "least_change_taken_as_resolved": "4%"}, "mean coordination number": {"bar": "missed, with an error in a change of 13% (15% among films), against a bar of 10% and 69% for predicting no change", "least_change_taken_as_resolved": "17%"}}}, "atoms_in_the_cell": {"Al": 16, "Hf": 21, "O": 66}, "density_g_per_cm3": 7.429, "youngs_modulus_gpa": 178.689, "mean_coordination": 5.757, "mean_bond_length_angstrom": 2.005, "formation_energy_ev_per_atom": -3.55, "static_dielectric_constant": 15.711, "refractive_index": 1.959, "tauc_gap_ev": 5.767, "bulk_modulus_gpa": 162.077, "shear_modulus_gpa": 67.878, "electronic_dielectric_constant": 3.745, "hse06_gap_between_levels_at_gamma_ev": 5.562, "failures": [], "structure_from_the_learned_potential": {"cubic_cell_side_angstrom": 10.543, "positions_angstrom": {"Al": [[2.017, 9.977, 5.206], [1.026, 5.175, 4.18], [9.454, 2.711, 4.556], [3.997, 6.148, 9.773], [1.674, 2.257, 5.185], [6.891, 9.372, 5.256], [8.666, 6.239, 1.005], [2.496, 6.442, 2.293], [6.96, 1.403, 2.887], [5.111, 6.559, 4.186], [8.363, 4.932, 3.53], [9.272, 0.442, 6.605], [2.715, 0.604, 2.693], [8.509, 3.194, 8.543], [6.309, 3.886, 5.264], [7.521, 7.428, 3.459]], "Hf": [[5.186, 2.3, 8.21], [2.45, 2.943, 9.811], [10.069, 0.91, 9.53], [0.199, 4.952, 7.017], [10.141, 7.762, 4.212], [4.089, 3.587, 3.026], [0.967, 5.863, 10.062], [9.859, 3.262, 1.416], [5.37, 8.346, 1.616], [4.849, 1.066, 5.289], [9.888, 8.394, 8.707], [3.818, 5.018, 6.569], [4.041, 8.148, 7.195], [2.214, 0.107, 8.036], [6.412, 4.075, 0.404], [10.302, 0.244, 2.929], [8.228, 9.348, 0.856], [2.511, 9.136, 0.263], [5.066, 0.95, 0.493], [6.753, 9.363, 8.38], [7.01, 5.915, 8.309]], "O": [[0.862, 9.693, 9.717], [9.067, 1.722, 7.81], [3.385, 2.577, 4.894], [10.26, 6.069, 5.363], [6.442, 8.923, 10.4], [5.837, 2.604, 3.817], [1.264, 6.842, 3.499], [8.854, 4.692, 7.684], [3.397, 10.43, 4.2], [6.834, 3.331, 8.899], [3.365, 6.349, 8.097], [4.73, 4.759, 4.634], [3.542, 3.511, 7.936], [9.6, 0.449, 0.965], [4.124, 7.58, 0.236], [1.165, 1.727, 8.707], [9.527, 0.969, 4.965], [8.569, 9.961, 9.41], [5.1, 4.654, 1.75], [8.184, 7.65, 8.057], [1.015, 4.28, 8.768], [2.332, 8.998, 6.573], [6.006, 5.009, 6.751], [1.507, 10.165, 1.866], [7.825, 5.521, 10.143], [4.182, 6.923, 5.646], [9.075, 6.51, 2.948], [3.785, 1.827, 2.046], [7.791, 10.067, 6.721], [4.101, 7.003, 2.751], [1.301, 1.573, 3.54], [2.771, 5.039, 10.488], [9.448, 7.715, 0.109], [8.06, 3.765, 4.868], [6.659, 10.372, 1.838], [9.166, 2.738, 10.129], [1.09, 2.727, 0.755], [3.987, 0.895, 7.185], [8.829, 1.954, 2.873], [2.355, 4.723, 2.938], [10.43, 10.03, 7.557], [0.613, 9.458, 4.364], [1.984, 4.991, 5.754], [8.244, 8.192, 4.926], [5.941, 2.457, 6.346], [4.619, 2.828, 10.202], [8.018, 4.472, 1.83], [0.416, 6.74, 8.287], [3.306, 9.099, 8.9], [10.222, 5.2, 0.818], [6.586, 0.35, 4.386], [5.888, 0.606, 9.143], [5.752, 7.595, 8.177], [5.966, 8.258, 3.818], [7.271, 7.459, 1.668], [5.475, 5.357, 9.573], [10.161, 4.115, 3.425], [6.846, 5.865, 4.005], [1.616, 0.847, 6.16], [6.52, 2.188, 1.265], [3.132, 0.862, 9.96], [0.244, 3.223, 5.724], [5.443, 9.468, 6.375], [9.206, 9.096, 2.717], [4.04, 9.896, 1.467], [1.727, 7.294, 0.856]]}}, "structure_relaxed_by_dft": {"cubic_cell_side_angstrom": 10.538, "positions_angstrom": {"Al": [[2.016, 9.967, 5.196], [1.017, 5.178, 4.183], [9.448, 2.715, 4.557], [3.997, 6.134, 9.777], [1.674, 2.25, 5.173], [6.891, 9.374, 5.264], [8.668, 6.24, 1.009], [2.492, 6.433, 2.284], [6.957, 1.401, 2.888], [5.112, 6.55, 4.183], [8.352, 4.938, 3.534], [9.272, 0.443, 6.606], [2.724, 0.597, 2.667], [8.518, 3.195, 8.54], [6.302, 3.871, 5.261], [7.524, 7.448, 3.451]], "Hf": [[5.19, 2.301, 8.206], [2.462, 2.929, 9.812], [10.07, 0.917, 9.543], [0.209, 4.96, 7.017], [10.135, 7.761, 4.205], [4.083, 3.583, 3.022], [0.964, 5.848, 10.053], [9.854, 3.266, 1.425], [5.359, 8.344, 1.631], [4.843, 1.056, 5.288], [9.886, 8.396, 8.71], [3.819, 5.003, 6.569], [4.036, 8.127, 7.196], [2.219, 0.105, 8.022], [6.414, 4.071, 0.398], [10.296, 0.245, 2.928], [8.22, 9.346, 0.854], [2.506, 9.133, 0.257], [5.089, 0.931, 0.49], [6.747, 9.356, 8.382], [7.01, 5.905, 8.301]], "O": [[0.852, 9.695, 9.713], [9.076, 1.721, 7.813], [3.385, 2.581, 4.898], [10.243, 6.078, 5.368], [6.421, 8.944, 10.4], [5.823, 2.59, 3.81], [1.253, 6.843, 3.482], [8.851, 4.69, 7.671], [3.393, 10.437, 4.191], [6.842, 3.335, 8.891], [3.366, 6.336, 8.1], [4.736, 4.749, 4.627], [3.535, 3.506, 7.939], [9.582, 0.452, 0.973], [4.124, 7.567, 0.245], [1.171, 1.72, 8.708], [9.532, 0.976, 4.968], [8.568, 9.959, 9.41], [5.096, 4.651, 1.743], [8.18, 7.647, 8.066], [1.005, 4.268, 8.767], [2.341, 8.995, 6.563], [5.997, 4.994, 6.747], [1.505, 10.161, 1.85], [7.829, 5.529, 10.136], [4.192, 6.907, 5.647], [9.069, 6.512, 2.937], [3.784, 1.832, 2.025], [7.787, 10.072, 6.726], [4.092, 6.999, 2.759], [1.302, 1.569, 3.528], [2.77, 5.024, 10.488], [9.442, 7.716, 0.116], [8.046, 3.762, 4.861], [6.649, 10.371, 1.844], [9.165, 2.751, 10.13], [1.09, 2.723, 0.756], [3.985, 0.901, 7.185], [8.825, 1.957, 2.878], [2.348, 4.722, 2.943], [10.427, 10.006, 7.535], [0.615, 9.455, 4.35], [1.983, 5.013, 5.755], [8.233, 8.192, 4.935], [5.939, 2.45, 6.339], [4.631, 2.812, 10.193], [8.008, 4.474, 1.83], [0.415, 6.738, 8.288], [3.299, 9.087, 8.893], [10.218, 5.199, 0.826], [6.585, 0.348, 4.383], [5.897, 0.613, 9.13], [5.748, 7.587, 8.181], [5.96, 8.259, 3.814], [7.27, 7.469, 1.659], [5.474, 5.343, 9.559], [10.146, 4.126, 3.431], [6.844, 5.879, 3.998], [1.615, 0.841, 6.15], [6.535, 2.184, 1.258], [3.136, 0.849, 9.958], [0.256, 3.232, 5.71], [5.433, 9.462, 6.37], [9.181, 9.094, 2.723], [4.03, 9.895, 1.475], [1.722, 7.284, 0.844]]}}, "run_times": ["melt and quench on the learned potential PET-MAD-S 1.6 (with VASP's single points, to correct its pressure), 4 runs (98 to 103 atoms): 2,919 to 6,478 s each on 4 vCPUs (AMD EPYC, Intel Xeon).", "r²SCAN+rVV10 relaxation in VASP, 6 runs (98 to 103 atoms): 214 to 1,431 s each on 16 vCPUs (AMD EPYC, Intel Xeon).", "r²SCAN response to a field in VASP, 4 runs (98 to 103 atoms): 679 to 1,940 s each on 16 vCPUs (AMD EPYC).", "r²SCAN+rVV10 force constants in VASP, 4 runs (98 to 103 atoms): 515 to 835 s each on 16 vCPUs (AMD EPYC, Intel Xeon).", "r²SCAN+rVV10 elastic constants in VASP, 6 runs (98 to 103 atoms): 656 to 1,142 s each on 16 vCPUs (AMD EPYC, Intel Xeon).", "HSE06 levels in VASP, 4 runs (98 to 103 atoms): 139 to 243 s each on 16 vCPUs (AMD EPYC, Intel Xeon).", "r²SCAN optical spectrum in VASP, 4 runs (98 to 103 atoms): 424 to 606 s each on 16 vCPUs (AMD EPYC, Intel Xeon).", "melt and quench on the learned potential PET-MAD-S 1.6, 2 runs (103 atoms): 4,311 to 4,903 s each on 4 vCPUs (Intel Xeon)."]}